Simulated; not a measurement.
{"formula": "CaY3Bi4", "space_group": "P2/c", "property": "Bader charges", "method": {"name": "r²SCAN+rVV10, with Bader's analysis of the density", "program": "our DFT code", "known_error": "In our tests on over 100 crystals, our DFT code's and VASP's mean charges of an element differed by 0.01 e in the median, and by about 0.3 e at most, in perchlorates, where our DFT code's match a calculation with all the electrons."}, "notes": ["A Bader charge is not an oxidation state: in a salt it's usually smaller, and in an alloy it also counts how the atoms share the space.", "Our own script averages the atoms' charges, and gives any maximum of the density on a bond between two like atoms of a non-metal or metalloid to those atoms.", "Electrons between the atoms, as in an electride, count as an atom's unless the density has a maximum there.", "The values leave out spin–orbit coupling."], "values": {"mean_charges_e": {"Ca": 1.39, "Y": 1.7, "Bi": -1.62}, "mean_basin_volumes_Å3": {"Ca": 15.0, "Y": 17.6, "Bi": 46.5}}, "structure": {"cell": {"a": 7.776, "b": 8.96, "c": 7.73, "beta": 109.52}, "sites": [["Ca", "2e", 0, 0.1232, 0.25], ["Y", "2e", 0, 0.6263, 0.25], ["Y", "2f", 0.5, 0.3746, 0.25], ["Y", "2f", 0.5, 0.8761, 0.25], ["Bi", "4g", 0.2515, 0.3776, 0.5024], ["Bi", "4g", 0.2559, 0.1283, 0.9997]], "relaxed_in": "r²SCAN+rVV10", "starting_structure": "a calculated one from the Alexandria database"}, "ground_state": {"method": "r²SCAN+rVV10", "program": "our DFT code", "energy_above_hull_meV_per_atom": 31, "magnetic_order": "none"}, "run_times": {"this_property": ["Our DFT code, r²SCAN+rVV10 single point with Bader charges (16 atoms, 192 k-points): 16 s on 16 vCPUs (AMD EPYC)."]}}